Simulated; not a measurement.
{"formula": "Cs2KEuF6", "space_group": "Fm-3m", "property": "relaxed structure and formation energy", "method": {"name": "r²SCAN", "program": "dft", "known_error": "On oxides and halides in our tests, it missed measured formation enthalpies by 0.07 eV per atom and volumes by 1% on average. Its competing phases and elements may have used any of our builds. Put on one zero, their energies agreed within 0.13 meV per atom in nine of ten, but about one magnetic run in fifty ended in another state."}, "notes": ["A learned potential took the relaxation's first steps, and DFT finished it. No distortion of lower symmetry was looked for, except any that an order of spins or orbitals brings, so the crystal may be unstable against one.", "The hull is built from a list of measured and predicted phases of these elements, in the same method. Most of those were relaxed by a learned potential and then loosely by DFT, which in a few left the potential's cell as it was.", "r²SCAN puts Eu's filled 4f levels too high, which narrows the gap of a compound of divalent Eu or closes it, and its volume can be 5% too small. It also binds trivalent Eu too weakly, by about 0.6 eV for each Eu atom beyond its usual error, in our test against measurement.", "Beside the open 4f shell of trivalent Ce, Eu or Yb, the gap in r²SCAN usually opens at the 4f levels, and was 4 to 8 times too narrow in our tests on five oxides.", "r²SCAN can choose the wrong magnetic order, or give one to a crystal that really has none."], "caution": "Some of these results are doubtful; see the notes after them.", "structure": {"cell": {"a": 9.531}, "sites": [["Cs", "8c", 0.25, 0.25, 0.25], ["K", "4a", 0, 0, 0], ["Eu", "4b", 0.5, 0.5, 0.5], ["F", "24e", 0.2672, 0, 0]], "relaxed_in": "r²SCAN", "before_relaxation": {"source": "a calculated one from the Alexandria database", "space_group": "Fm-3m", "cell": {"a": 9.677}, "sites": [["Cs", "8c", 0.25, 0.25, 0.25], ["K", "4a", 0, 0, 0], ["Eu", "4b", 0.5, 0.5, 0.5], ["F", "24e", 0.268, 0, 0]]}}, "values": {"formation_energy_eV_per_atom": -3.379, "energy_above_hull_meV_per_atom": 0, "cohesive_energy_eV_per_atom": 4.35, "band_gap_eV": 0.98, "gap_is_direct": false, "least_direct_gap_eV": 1.0, "density_g_per_cm3": 4.38, "volume_Å3_per_atom": 21.65, "magnetic_order": "ferromagnetic", "kind_of_order_is_decided_in_this_method": false, "net_moment_μB_per_formula_unit": 6.0, "dimensions_of_bonding": 3, "is_polar": false, "nearest_neighbours_Å": {"Eu–F": 2.22, "K–F": 2.55, "Cs–F": 3.37}, "neighbours": {"Cs": "12 F at 3.37 Å [CsF₁₂ cuboctahedron]", "K": "6 F at 2.55 Å [KF₆ octahedron]", "Eu": "6 F at 2.22 Å [EuF₆ octahedron]", "F": "1 Eu at 2.22 Å, 1 K at 2.55 Å and 4 Cs at 3.37 Å"}, "lowest_mixture_of_other_formulas": [{"formula": "Cs3EuF6", "space_group": "P2_1/c", "share_of_atoms": 0.5, "formation_energy_eV_per_atom": -3.356, "structure_is_by_analogy": true}, {"formula": "K2EuF5", "space_group": "Pnma", "share_of_atoms": 0.4, "formation_energy_eV_per_atom": -3.519, "structure_is_from": "the Materials Project"}, {"formula": "CsF", "space_group": "Fm-3m", "share_of_atoms": 0.1, "formation_energy_eV_per_atom": -2.856, "structure_is_from": "the Materials Project"}], "energy_above_that_mixture_meV_per_atom": -8}, "notes_on_the_results": {"notes": ["The lowest orders that were compared lie within 1 meV per magnetic atom of each other, so in this method the crystal would order only below about 10 K, if at all, unless other pairs of spins couple more strongly.", "The formation energy is relative to bcc Cs, bcc K, distorted bcc Eu (antiferromagnetic in r²SCAN) and F₂ molecules.", "Another structure of this formula, one built by analogy with a form of Cs₂KCdF₆, in space group P-1, lies 4 meV per atom below the crystal, which counts as a tie, and has nearly the same volume.", "The relaxed crystal is itself among the listed phases, one built by analogy with a form of Cs₂KPrF₆.", "Its Eu has a moment of about 6 μB, which marks it as trivalent, or nearly so. The real trivalent ion has no moment in its ground state, since its orbital moment, which is left out here, cancels its spin. r²SCAN also puts its one empty majority-spin 4f level at or just above the Fermi level, which closes any real gap or makes it far too narrow.", "The magnetic order is undecided, since the lowest states are too close to rank with confidence.", "A distortion to a lower symmetry strains the crystal by up to 0.3% and shifts atoms by up to 0.05 Å, which is averaged out in the structure that is given.", "The band gap is indirect, from Γ to L. Both edges of the gap belong to the majority spin. The least direct gap within one spin lies at L."]}, "run_times": {"relaxation_and_ground_state": ["The learned potential PET-OMat, first guess at the structure, which DFT may not use (10 atoms): 9 s on 4 vCPUs (Intel Xeon).", "r²SCAN single point, 10 runs (spin-polarised): from 9 s (10 atoms, 4×4×4 k-mesh, light settings) to 28 s (10 atoms, 432 k-points) on 4 vCPUs (AMD EPYC), summing to 2.6 min.", "r²SCAN single point, 4 runs (20 atoms, spin-polarised): from 35 s to 76 s (both of those: 242 k-points) on 16 vCPUs (AMD EPYC), summing to 3.5 min.", "r²SCAN relaxation, 5 runs (spin-polarised): from 25 s (10 atoms, 6×6×6 k-mesh, 4 steps) to 92 s (20 atoms, 49 k-points, 6 steps) on 16 vCPUs (AMD EPYC), summing to 4.0 min.", "r²SCAN single point, 5 runs (spin-polarised): from 7 s (10 atoms, 4×4×4 k-mesh, light settings) to 27 s (20 atoms, 64 k-points, light settings) on 4 vCPUs (AMD EPYC), summing to 68 s.", "r²SCAN single point, 3 runs (20 atoms, spin-polarised): from 8 s (32 k-points, light settings) to 17 s (96 k-points) on 16 vCPUs, summing to 33 s.", "r²SCAN relaxation (10 atoms, 108 k-points, spin-polarised, 7 steps): 11 s on 16 vCPUs (AMD EPYC).", "r²SCAN single point with band energies (10 atoms, 6×6×6 k-mesh, bands at 66 k-points, spin-polarised): 10 s on 16 vCPUs (AMD EPYC).", "r²SCAN single point with band energies (10 atoms, 6×6×6 k-mesh, bands at 14 k-points, spin-polarised): 18 s on 4 vCPUs (AMD EPYC).", "Together these used 2.5 vCPU-hours."]}}